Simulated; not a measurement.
{"formula": "La4BiAsSe2", "space_group": "P2/m", "property": "orbital make-up of the electronic states", "method": {"name": "r²SCAN+rVV10, with Löwdin's projections of the states", "program": "our DFT code", "known_error": "In our tests on 61 crystals, our DFT code and VASP agreed within 0.05 eV on a centre and 1 point on a share nine times in ten, but another choice of orbitals often changes a share by 10 to 60% of itself, and typically moves a centre by 0.1 eV, or by 0.3 for an early metal's d and 0.7 for a metal's p."}, "notes": ["Our DFT code projects the states on free atoms' orbitals, made orthogonal by Löwdin's method, and our own script averages over energy, so counts and shares are approximate.", "A shell's centre is the mean energy of the middle 80% of its filled states, over all its element's atoms, and its marks are the means around their 10% and 90% points. Its count includes its share of the bonds, so a formally empty shell has one too.", "Energies are from the Fermi level, and states are counted down to −12 eV, or −17 for La 5d, Bi 6s, Bi 6p, As 4s, As 4p and Se 4p. A shell may have gaps between its marks, so its centre is a mean and needn't be a level. Weight in a distant band can pull a mark far out, and the centre too.", "Densities of states are of both spins, and are converged to about 5%, except beside narrow peaks and in dips. Those at the Fermi level are averaged over about 0.1 eV, so beside a steep edge they take in its tail.", "The rest of the states lies in shells that aren't named, such as most elements' outer s, or in no orbital, as between the atoms. Most metals' empty p shells aren't projected on, so their neighbours' counts and shares take in part of that weight.", "The d shell of La is wide enough to take in part of the neighbours' states, so its weight in the filled states and at the Fermi level can be too high.", "The f shell of La is empty in the free atom, so its count is mixed in from other states, and its weight in the filled states and at the Fermi level depends much on the projection.", "These states are calculated without spin–orbit coupling, which would split Bi 6p and Se 4p."], "structure": {"cell": {"a": 7.605, "b": 4.42, "c": 7.696, "beta": 109.5}, "sites": [["La", "2m", 0.2486, 0, 0.738], ["La", "2n", 0.2578, 0.5, 0.2648], ["Bi", "1a", 0, 0, 0], ["As", "1f", 0, 0.5, 0.5], ["Se", "1e", 0.5, 0.5, 0], ["Se", "1g", 0.5, 0, 0.5]], "relaxed_in": "r²SCAN+rVV10", "starting_structure": "a calculated one from the Alexandria database"}, "values": {"filled_shells": {"La 5d": {"electrons_per_atom": 2.0, "centre_eV": null, "lower_mark_eV": null, "upper_mark_eV": -0.4}, "La 4f": {"electrons_per_atom": 0.2, "centre_eV": -2.11, "lower_mark_eV": -4.6, "upper_mark_eV": -0.2}, "Bi 6s": {"electrons_per_atom": 1.5, "centre_eV": -10.84, "lower_mark_eV": -10.9, "upper_mark_eV": -10.7}, "Bi 6p": {"electrons_per_atom": 3.6, "centre_eV": -2.26, "lower_mark_eV": -3.3, "upper_mark_eV": -1.7}, "As 4s": {"electrons_per_atom": 1.5, "centre_eV": -10.52, "lower_mark_eV": -10.6, "upper_mark_eV": -10.5}, "As 4p": {"electrons_per_atom": 3.8, "centre_eV": -2.56, "lower_mark_eV": -3.2, "upper_mark_eV": -2.0}, "Se 4p": {"electrons_per_atom": 4.5, "centre_eV": -4.26, "lower_mark_eV": -4.8, "upper_mark_eV": -3.2}}, "states_at_the_fermi_level_per_eV_per_atom": 0.42, "mean_states_per_eV_per_atom_in_ranges_from_the_fermi_level": {"−1.5 to 0 eV": 0.18, "−0.3 to 0 eV": 0.41, "0 to 0.3 eV": 0.42, "0 to 1.5 eV": 0.91}, "shares_at_the_fermi_level_percent": {"La 5d": 73, "La 4f": 14, "Bi 6p": 3, "Se 4p": 3, "As 4p": 2, "the rest": 5}, "states_at_the_fermi_level_per_eV_per_atom_of_its_element": {"La 5d": 0.62, "La 4f": 0.12, "Bi 6s": 0.001, "Bi 6p": 0.11, "As 4s": 0.002, "As 4p": 0.071, "Se 4p": 0.052}}, "ground_state": {"method": "r²SCAN+rVV10", "program": "our DFT code", "energy_above_hull_meV_per_atom": 36, "magnetic_order": "none"}, "notes_on_the_results": {"notes": ["Part of La 5d lies far down, among the s bands, which pull its lower mark down to −8.4 eV, and can pull its centre too, which comes out at −2.93 eV, so neither is given as a value.", "Within 1.5 eV of the Fermi level the density of states, per eV and atom and averaged over about 0.1 eV, is highest (3.35) at the upper end of that range. Within 1.5 eV of the Fermi level it is lowest (0.014) at −1.20 eV."]}, "run_times": {"this_property": ["Our DFT code, r²SCAN+rVV10 single point with density of states (8 atoms, 200 k-points, 1,215-point k-mesh for the density of states): 40 s on 16 vCPUs (AMD EPYC)."]}}